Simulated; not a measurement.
{"formula": "Na2Ca(SO4)2", "space_group": "C2/c", "property": "infrared spectrum", "method": {"name": "r²SCAN, from the harmonic vibrations at Γ and the Born charges", "program": "dft", "known_error": "In our tests of r²SCAN on 200 measured infrared and Raman lines of 41 crystals, half of the frequencies were within 1.6% and nine in ten within 7%, soft ones worst, but no intensity was compared with a measurement."}, "notes": ["By symmetry, the optical modes are 19Ag + 20Bg, seen in Raman spectra alone; and 18Au + 18Bu, seen in infrared spectra alone.", "Only a few kinds of bond are examined in naming a mode's motion, so it may also stretch others.", "The lines are at their harmonic, transverse frequencies. Stability away from Γ wasn't calculated. Intensities are areas, averaged over directions and for a mole of the formula as it's written. A relative one has the largest as 100, and is null where symmetry forbids the line. Brackets give the direction of the field that is absorbed. Only the main shares of the kinetic energy are given.", "The remaining notes are on the crystal's structure and ground state.", "The gap in r²SCAN is typically 20 to 30% too narrow, by our tests."], "caution": "Some of these results are doubtful; see the notes after them.", "values": {"infrared_active_lines": 36, "strongest_line_cm-1": 1077, "its_intensity_km_per_mol": 1450, "total_intensity_km_per_mol": 6370, "highest_polar_longitudinal_frequency_cm-1": 1222, "lines": [{"frequency_cm-1": 77, "symmetry": "Bg", "relative_intensity": null, "raman_active": true, "kinetic_energy": "O 43%, Na 30%, S 20%", "motion": "shifts SO₄ groups"}, {"frequency_cm-1": 78, "symmetry": "Bu (⊥ b)", "relative_intensity": 1, "raman_active": false, "kinetic_energy": "O 57%, Na 37%"}, {"frequency_cm-1": 94, "symmetry": "Ag", "relative_intensity": null, "raman_active": true, "kinetic_energy": "Na 49%, O 41%"}, {"frequency_cm-1": 98, "symmetry": "Bu (⊥ b)", "relative_intensity": 0, "raman_active": false, "kinetic_energy": "O 39%, Na 34%, Ca 19%"}, {"frequency_cm-1": 101, "symmetry": "Bg", "relative_intensity": null, "raman_active": true, "kinetic_energy": "O 63%, Ca 27%"}, {"frequency_cm-1": 102, "symmetry": "Ag", "relative_intensity": null, "raman_active": true, "kinetic_energy": "O 71%, S 18%"}, {"frequency_cm-1": 111, "symmetry": "Au (∥ b)", "relative_intensity": 2, "raman_active": false, "kinetic_energy": "Na 64%, O 19%"}, {"frequency_cm-1": 112, "symmetry": "Au (∥ b)", "relative_intensity": 0, "raman_active": false, "kinetic_energy": "O 74%, S 21%", "motion": "shifts SO₄ groups"}, {"frequency_cm-1": 113, "symmetry": "Ag", "relative_intensity": null, "raman_active": true, "kinetic_energy": "O 48%, Na 33%, S 19%", "motion": "shifts SO₄ groups"}, {"frequency_cm-1": 123, "symmetry": "Bg", "relative_intensity": null, "raman_active": true, "kinetic_energy": "O 58%, Na 32%"}, {"frequency_cm-1": 124, "symmetry": "Au (∥ b)", "relative_intensity": 0, "raman_active": false, "kinetic_energy": "O 65%, Na 28%"}, {"frequency_cm-1": 130, "symmetry": "Bg", "relative_intensity": null, "raman_active": true, "kinetic_energy": "Na 56%, O 31%"}, {"frequency_cm-1": 131, "symmetry": "Bu (⊥ b)", "relative_intensity": 10, "raman_active": false, "kinetic_energy": "Ca 49%, O 31%"}, {"frequency_cm-1": 134, "symmetry": "Ag", "relative_intensity": null, "raman_active": true, "kinetic_energy": "O 55%, Ca 22%, S 15%"}, {"frequency_cm-1": 134, "symmetry": "Bg", "relative_intensity": null, "raman_active": true, "kinetic_energy": "O 51%, Na 21%, Ca 18%"}, {"frequency_cm-1": 136, "symmetry": "Ag", "relative_intensity": null, "raman_active": true, "kinetic_energy": "O 58%, Na 23%"}, {"frequency_cm-1": 139, "symmetry": "Bu (⊥ b)", "relative_intensity": 10, "raman_active": false, "kinetic_energy": "O 49%, Na 39%"}, {"frequency_cm-1": 139, "symmetry": "Au (∥ b)", "relative_intensity": 3, "raman_active": false, "kinetic_energy": "O 42%, Na 34%, S 19%", "motion": "shifts SO₄ groups"}, {"frequency_cm-1": 145, "symmetry": "Bg", "relative_intensity": null, "raman_active": true, "kinetic_energy": "O 50%, S 26%, Na 23%", "motion": "shifts SO₄ groups"}, {"frequency_cm-1": 155, "symmetry": "Au (∥ b)", "relative_intensity": 0, "raman_active": false, "kinetic_energy": "O 87%", "motion": "turns SO₄ groups"}, {"frequency_cm-1": 158, "symmetry": "Ag", "relative_intensity": null, "raman_active": true, "kinetic_energy": "O 59%, Na 28%"}, {"frequency_cm-1": 158, "symmetry": "Au (∥ b)", "relative_intensity": 0, "raman_active": false, "kinetic_energy": "O 76%", "motion": "turns SO₄ groups"}, {"frequency_cm-1": 162, "symmetry": "Bu (⊥ b)", "relative_intensity": 2, "raman_active": false, "kinetic_energy": "O 57%, Ca 23%"}, {"frequency_cm-1": 170, "symmetry": "Bg", "relative_intensity": null, "raman_active": true, "kinetic_energy": "Ca 53%, O 33%"}, {"frequency_cm-1": 179, "symmetry": "Bu (⊥ b)", "relative_intensity": 1, "raman_active": false, "kinetic_energy": "Na 58%, O 35%"}, {"frequency_cm-1": 190, "symmetry": "Bu (⊥ b)", "relative_intensity": 5, "raman_active": false, "kinetic_energy": "O 66%, Na 23%"}, {"frequency_cm-1": 192, "symmetry": "Ag", "relative_intensity": null, "raman_active": true, "kinetic_energy": "O 90%", "motion": "turns SO₄ groups"}, {"frequency_cm-1": 196, "symmetry": "Bg", "relative_intensity": null, "raman_active": true, "kinetic_energy": "Na 50%, O 32%"}, {"frequency_cm-1": 199, "symmetry": "Bg", "relative_intensity": null, "raman_active": true, "kinetic_energy": "O 65%, Ca 23%", "motion": "turns SO₄ groups"}, {"frequency_cm-1": 207, "symmetry": "Ag", "relative_intensity": null, "raman_active": true, "kinetic_energy": "Na 81%"}, {"frequency_cm-1": 220, "symmetry": "Au (∥ b)", "relative_intensity": 3, "raman_active": false, "kinetic_energy": "Na 50%, O 39%"}, {"frequency_cm-1": 226, "symmetry": "Ag", "relative_intensity": null, "raman_active": true, "kinetic_energy": "Na 69%, O 26%"}, {"frequency_cm-1": 230, "symmetry": "Bu (⊥ b)", "relative_intensity": 8, "raman_active": false, "kinetic_energy": "Na 52%, O 42%"}, {"frequency_cm-1": 234, "symmetry": "Bg", "relative_intensity": null, "raman_active": true, "kinetic_energy": "Na 65%, O 32%"}, {"frequency_cm-1": 235, "symmetry": "Au (∥ b)", "relative_intensity": 4, "raman_active": false, "kinetic_energy": "Na 78%, O 18%"}, {"frequency_cm-1": 270, "symmetry": "Bg", "relative_intensity": null, "raman_active": true, "kinetic_energy": "Ca 46%, O 41%"}, {"frequency_cm-1": 271, "symmetry": "Bu (⊥ b)", "relative_intensity": 19, "raman_active": false, "kinetic_energy": "Ca 58%, O 37%"}, {"frequency_cm-1": 281, "symmetry": "Au (∥ b)", "relative_intensity": 17, "raman_active": false, "kinetic_energy": "Ca 55%, O 36%"}, {"frequency_cm-1": 287, "symmetry": "Ag", "relative_intensity": null, "raman_active": true, "kinetic_energy": "Ca 50%, O 40%"}, {"frequency_cm-1": 436, "symmetry": "Bg", "relative_intensity": null, "raman_active": true, "kinetic_energy": "O 99%", "motion": "bends SO₄ groups"}, {"frequency_cm-1": 442, "symmetry": "Ag", "relative_intensity": null, "raman_active": true, "kinetic_energy": "O 99%", "motion": "bends SO₄ groups"}, {"frequency_cm-1": 443, "symmetry": "Bu (⊥ b)", "relative_intensity": 0, "raman_active": false, "kinetic_energy": "O 99%", "motion": "bends SO₄ groups"}, {"frequency_cm-1": 448, "symmetry": "Au (∥ b)", "relative_intensity": 0, "raman_active": false, "kinetic_energy": "O 98%", "motion": "bends SO₄ groups"}, {"frequency_cm-1": 466, "symmetry": "Bg", "relative_intensity": null, "raman_active": true, "kinetic_energy": "O 99%", "motion": "bends SO₄ groups"}, {"frequency_cm-1": 470, "symmetry": "Bu (⊥ b)", "relative_intensity": 0, "raman_active": false, "kinetic_energy": "O 99%", "motion": "bends SO₄ groups"}, {"frequency_cm-1": 482, "symmetry": "Ag", "relative_intensity": null, "raman_active": true, "kinetic_energy": "O 99%", "motion": "bends SO₄ groups"}, {"frequency_cm-1": 489, "symmetry": "Au (∥ b)", "relative_intensity": 0, "raman_active": false, "kinetic_energy": "O 100%", "motion": "bends SO₄ groups"}, {"frequency_cm-1": 592, "symmetry": "Bu (⊥ b)", "relative_intensity": 10, "raman_active": false, "kinetic_energy": "O 77%, S 22%", "motion": "bends SO₄ groups"}, {"frequency_cm-1": 597, "symmetry": "Au (∥ b)", "relative_intensity": 1, "raman_active": false, "kinetic_energy": "O 77%, S 23%", "motion": "bends SO₄ groups"}, {"frequency_cm-1": 605, "symmetry": "Ag", "relative_intensity": null, "raman_active": true, "kinetic_energy": "O 79%, S 21%", "motion": "bends SO₄ groups"}, {"frequency_cm-1": 611, "symmetry": "Bg", "relative_intensity": null, "raman_active": true, "kinetic_energy": "O 81%, S 18%", "motion": "bends SO₄ groups"}, {"frequency_cm-1": 618, "symmetry": "Bu (⊥ b)", "relative_intensity": 10, "raman_active": false, "kinetic_energy": "O 75%, S 24%", "motion": "bends SO₄ groups"}, {"frequency_cm-1": 625, "symmetry": "Au (∥ b)", "relative_intensity": 10, "raman_active": false, "kinetic_energy": "O 76%, S 23%", "motion": "bends SO₄ groups"}, {"frequency_cm-1": 626, "symmetry": "Ag", "relative_intensity": null, "raman_active": true, "kinetic_energy": "O 77%, S 23%", "motion": "bends SO₄ groups"}, {"frequency_cm-1": 626, "symmetry": "Bg", "relative_intensity": null, "raman_active": true, "kinetic_energy": "O 77%, S 22%", "motion": "bends SO₄ groups"}, {"frequency_cm-1": 635, "symmetry": "Au (∥ b)", "relative_intensity": 3, "raman_active": false, "kinetic_energy": "O 78%, S 21%", "motion": "bends SO₄ groups"}, {"frequency_cm-1": 637, "symmetry": "Ag", "relative_intensity": null, "raman_active": true, "kinetic_energy": "O 78%, S 21%", "motion": "bends SO₄ groups"}, {"frequency_cm-1": 639, "symmetry": "Bu (⊥ b)", "relative_intensity": 0, "raman_active": false, "kinetic_energy": "O 80%, S 20%", "motion": "bends SO₄ groups"}, {"frequency_cm-1": 641, "symmetry": "Bg", "relative_intensity": null, "raman_active": true, "kinetic_energy": "O 79%, S 20%", "motion": "bends SO₄ groups"}, {"frequency_cm-1": 989, "symmetry": "Au (∥ b)", "relative_intensity": 0, "raman_active": false, "kinetic_energy": "O 100%", "motion": "stretches S–O symmetrically"}, {"frequency_cm-1": 991, "symmetry": "Bu (⊥ b)", "relative_intensity": 0, "raman_active": false, "kinetic_energy": "O 100%", "motion": "stretches S–O symmetrically"}, {"frequency_cm-1": 992, "symmetry": "Bg", "relative_intensity": null, "raman_active": true, "kinetic_energy": "O 100%", "motion": "stretches S–O symmetrically"}, {"frequency_cm-1": 994, "symmetry": "Ag", "relative_intensity": null, "raman_active": true, "kinetic_energy": "O 100%", "motion": "stretches S–O symmetrically"}, {"frequency_cm-1": 1077, "symmetry": "Bu (⊥ b)", "relative_intensity": 100, "raman_active": false, "kinetic_energy": "O 56%, S 44%", "motion": "stretches S–O antisymmetrically"}, {"frequency_cm-1": 1098, "symmetry": "Ag", "relative_intensity": null, "raman_active": true, "kinetic_energy": "O 57%, S 43%", "motion": "stretches S–O antisymmetrically"}, {"frequency_cm-1": 1099, "symmetry": "Au (∥ b)", "relative_intensity": 17, "raman_active": false, "kinetic_energy": "O 56%, S 44%", "motion": "stretches S–O antisymmetrically"}, {"frequency_cm-1": 1119, "symmetry": "Bg", "relative_intensity": null, "raman_active": true, "kinetic_energy": "O 55%, S 45%", "motion": "stretches S–O antisymmetrically"}, {"frequency_cm-1": 1123, "symmetry": "Au (∥ b)", "relative_intensity": 89, "raman_active": false, "kinetic_energy": "O 56%, S 44%", "motion": "stretches S–O antisymmetrically"}, {"frequency_cm-1": 1126, "symmetry": "Bu (⊥ b)", "relative_intensity": 98, "raman_active": false, "kinetic_energy": "O 55%, S 45%", "motion": "stretches S–O antisymmetrically"}, {"frequency_cm-1": 1139, "symmetry": "Ag", "relative_intensity": null, "raman_active": true, "kinetic_energy": "O 55%, S 45%", "motion": "stretches S–O antisymmetrically"}, {"frequency_cm-1": 1148, "symmetry": "Bu (⊥ b)", "relative_intensity": 12, "raman_active": false, "kinetic_energy": "O 54%, S 46%", "motion": "stretches S–O antisymmetrically"}, {"frequency_cm-1": 1152, "symmetry": "Bg", "relative_intensity": null, "raman_active": true, "kinetic_energy": "O 55%, S 45%", "motion": "stretches S–O antisymmetrically"}, {"frequency_cm-1": 1152, "symmetry": "Ag", "relative_intensity": null, "raman_active": true, "kinetic_energy": "O 56%, S 44%", "motion": "stretches S–O antisymmetrically"}, {"frequency_cm-1": 1153, "symmetry": "Au (∥ b)", "relative_intensity": 0, "raman_active": false, "kinetic_energy": "O 56%, S 44%", "motion": "stretches S–O antisymmetrically"}, {"frequency_cm-1": 1165, "symmetry": "Bg", "relative_intensity": null, "raman_active": true, "kinetic_energy": "O 55%, S 45%", "motion": "stretches S–O antisymmetrically"}]}, "structure": {"cell": {"a": 10.04, "b": 8.278, "c": 8.473, "beta": 111.32}, "sites": [["Na", "8f", 0.1402, 0.0526, 0.4353], ["Ca", "4e", 0, 0.5604, 0.25], ["S", "8f", 0.1852, 0.285, 0.1891], ["O", "8f", 0.1134, 0.128, 0.1331], ["O", "8f", 0.1241, 0.4139, 0.0615], ["O", "8f", 0.1597, 0.2278, 0.7748], ["O", "8f", 0.1616, 0.3354, 0.3455]], "relaxed_in": "r²SCAN", "starting_structure": "a measured one from the Crystallography Open Database"}, "ground_state": {"method": "r²SCAN", "program": "dft", "energy_above_hull_meV_per_atom": 0, "magnetic_order": "none"}, "notes_on_the_results": {"notes": ["The second strongest line, at 1126 cm⁻¹, is 98% as strong as the strongest, so a small error could make them change places.", "The Born charges, as means over directions and each element's atoms, are 1.12 for Na, 2.51 for Ca, 3.36 for S and −1.43 for O. A line's dipole needn't follow from the mean Born charges, since their principal values run from −2.47 to −0.92 for O."]}, "run_times": {"this_property": ["r²SCAN DFPT Γ-point phonons, permittivity and Born charges with their ground state (26 atoms, 32 k-points, further k-points of its own for the field's response): 80 s on 16 vCPUs (AMD EPYC)."]}}